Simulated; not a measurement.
{"property": "adsorption energy", "adsorbate": "InCl3", "adsorbate_name": "indium trichloride", "adsorbate_formula": "Cl3In", "surface": "a free monolayer of MoS₂", "series": ["Adsorption of the compounds MCl3 on a free monolayer of MoS₂, changing the central atom M"], "definition": "The energy of the slab with one adsorbate, less those of the relaxed clean slab and the free adsorbate, so that a negative one means binding. It has no zero-point, thermal or spin–orbit term.", "method": "Plane-wave PAW DFT, with a dipole correction and Gaussian smearing of 0.01 eV, extrapolated to none. r²SCAN+rVV10 relaxed the slabs at a cutoff of 570 eV with a shifted 2×2 mesh. rev-vdW-DF2, RPBE-D3, HSE06-D3 and ωB97M-V are self-consistent single points on those structures, at 510 eV (570 for ωB97M-V). D3 is the dftd3 library's, with zero damping for RPBE and Becke–Johnson damping for HSE06. The free adsorbate is in a box, at Γ. The DFT code's cutoffs are the middle of a smooth edge, and its single points have its search for lower electronic states. The slab's runs have no spin, and that with the adsorbate was tested for a magnetic state.", "slab": "The sheet has the bulk crystal's lattice, and one atom is held so that it can't drift. Its cell has 32 S and 16 Mo, and one adsorbate on one side, which is 0.72 per nm².", "search": "The learned potential PET-MAD with D3 and another learned potential proposed poses from 208 starts and 48 further moves. DFT took a few steps in 10 trials, and went on to relax 3. The search was for the whole molecule, and didn't look for its reactions, whose products may lie much lower. Starts were put in contact, so a barrier may lie between the gas and a structure here.", "known_errors": "Against 9 measured energies of hydrocarbons, N₂ and CO on graphite or graphene, r²SCAN+rVV10 passed our check. It missed them by 0.01 eV on average (3% of their mean), and changes between like cases by 0.02 eV (7%). The other methods' errors in the energies were 6% in rev-vdW-DF2 and 6% in RPBE-D3. None of those adsorbates had Cl or In, so this case counts as unchecked. In 76 adsorptions of molecules on silicon and, less often, its oxide and nitride, mostly weak ones, the mean differences from our values corrected to CCSD(T) were 8% (0.05 eV) for r²SCAN+rVV10, 10% for rev-vdW-DF2, 12% for ωB97M-V, 15% for RPBE-D3 and 17% for HSE06-D3. In 70 random cases, two searches that were at least as thorough as this one differed by over 0.05 eV in five (by up to 1.2 eV, or about 50%), and in a sixth only one of them found a minimum with the molecule whole. So a lower structure is missed in a few per cent or more. In 25 cases, 1.3 to 2 times the area moved the energy by 0.02 eV on average (1%), and 0.19 at most. In 27 cases on nine crystalline faces, a slab half as thick again moved it by 0.01 eV on average (1%) and 0.08 at most, but on rutile TiO₂(110) the thickness moved it by up to 0.3 eV (12%).", "notes": ["The energies count from a single molecule, but its vapour can be largely dimers or larger clusters, from which it would bind less strongly."], "adsorption_energy_eV": {"r²SCAN+rVV10": -0.79, "rev-vdW-DF2": -0.71, "RPBE-D3": -0.81, "HSE06-D3": -1.11, "ωB97M-V": -0.83}, "agreement": "The 5 functionals agree on the sign. They span 0.40 eV, or 51% of r²SCAN+rVV10's value.", "log10_of_the_desorption_rate_per_s": {"about": "Only an estimate, which takes the binding energy for the barrier. Its prefactor of 1e16 per second is assumed, and could be off by two or three powers of ten. Each 0.1 eV of error in the energy is about another, and r²SCAN+rVV10 mostly binds too strongly, so the true rate is probably higher, and may lie outside the range. A reaction may come first.", "150 °C": {"r²SCAN+rVV10": 7, "range_over_the_functionals": [3, 8]}, "300 °C": {"r²SCAN+rVV10": 9, "range_over_the_functionals": [6, 10]}}, "in_r²SCAN+rVV10": {"geometry": {"about": "A bond here is a distance within 0.4 Å of the sum of two covalent radii, or 0.3 Å with H.", "binding": "Its In is bonded to 1 S of the surface.", "bonds_to_the_surface": {"adsorbate In (which had bonds to 3 Cl) to surface S (which had bonds to 3 Mo)": {"ang": [2.76], "bond_index_ICOBI": [0.36]}}, "height_of_its_lowest_In_over_the_outermost_S_ang": 2.77, "its_most_changed_bonds_free_and_adsorbed_ang": {"In–Cl": [[2.298, 2.326], [2.298, 2.326], [2.298, 2.325]]}, "angles_free_and_adsorbed_deg": {"at its bonded In": [[120.0, 120.0, 120.0], [117.1, 117.2, 117.4]]}, "largest_move_in_the_slab_but_for_H_ang": {"S": 0.04}, "shortest_distance_to_its_periodic_images_ang": 8.72}, "parts_of_the_energy_eV": {"straining_the_slab": 0.01, "straining_the_adsorbate": 0.16, "joining_the_two_in_those_shapes": -0.96}, "rVV10's_term_within_the_whole_eV": -0.38, "bader_charges_e": {"net_on_the_adsorbate's_atoms": -0.09, "at_its_closest_bonds_before_and_after": {"adsorbate In (which had bonds to 3 Cl)": [1.62, 1.62], "surface S (which had bonds to 3 Mo)": [-0.66, -0.78]}}, "dipole_of_the_free_adsorbate_debye": 0.0, "shift_of_the_vacuum_level_on_adsorption_eV": 0.7, "vibrations": {"about": "Harmonic and unscaled. The slab is fixed but for atoms bonded to the adsorbate (unless 6.5 or more times as heavy as their partner), so some modes are partly the slab's. The zero-point change is with all of it fixed. The adsorbed list has only modes with over 12% of their kinetic energy on the adsorbate, so it may lack the In–S stretching against the surface, in which mostly the slab's lighter atom moves. Modes against the surface are rough, and those under 100 cm⁻¹ aren't listed.", "free_per_cm": [392, 392, 344], "adsorbed_per_cm": [367, 367, 327, 110], "change_of_zero_point_energy_on_adsorption_eV": 0.01}, "structure": {"about": "In Å, from the slab's nearest atom, with z along the outward normal.", "cell_ang": [[12.693, 0.0, 0.0], [-6.346, 10.992, 0.0], [0.0, 0.0, 24.0]], "adsorbate": ["In -0.01 0.01 2.76", "Cl -2.00 1.16 3.15", "Cl 1.98 1.16 3.15", "Cl -0.01 -2.28 3.16"], "nearest_atoms_of_the_slab": ["S 0.00 0.00 0.00", "S -1.59 2.76 0.00", "S -3.19 -0.01 0.00", "S 1.59 2.76 0.00", "S -1.60 -2.76 0.00", "S 3.19 -0.01 0.00", "S 1.60 -2.76 0.00", "S -4.76 2.75 0.00", "S 4.76 2.75 0.00", "S 0.00 -5.50 0.00"]}}, "orbital_levels_from_the_vacuum_eV": {"about": "A thin slab's edges differ from a thick crystal's, and may be those of either face. An empty level within 1.2 eV of the vacuum is left out.", "r²SCAN+rVV10": {"clean_slab_over_the_whole_zone": {"highest_filled": -6.16, "lowest_empty": -4.4}, "free_adsorbate": {"highest_filled": -8.33, "lowest_empty": -3.54}, "clean_slab_on_the_mesh": {"highest_filled": -6.19, "lowest_empty": -4.34}, "with_the_adsorbate_on_the_mesh": {"highest_filled": -6.85, "lowest_empty": -5.04, "shares_of_those_on_the_adsorbate": [0.02, 0.0]}}, "HSE06": {"clean_slab_over_the_whole_zone": {"highest_filled": -6.38, "lowest_empty": -4.23}, "free_adsorbate": {"highest_filled": -9.03, "lowest_empty": -3.3}, "clean_slab_on_the_mesh": {"highest_filled": -6.44, "lowest_empty": -4.16}, "with_the_adsorbate_on_the_mesh": {"highest_filled": -7.15, "lowest_empty": -4.9, "shares_of_those_on_the_adsorbate": [0.02, 0.0]}}}, "runs_below": "They are those on the slab with its adsorbate, and any that ran out of memory. The references' had like inputs, and are left out with their warnings. The first steps were stopped after six on purpose, which the DFT code can call a failure.", "run_times": ["relaxations with a learned potential, and not DFT (52 atoms): 7 s on one shared H100.", "search for poses with the learned potential PET-MAD-S 1.6.0 and D3 (52 atoms): 320 s on 16 vCPUs (AMD EPYC).", "r²SCAN+rVV10 first steps from several poses in the DFT code, 3 runs (52 atoms): 252 to 397 s each on 8 vCPUs (AMD EPYC).", "r²SCAN+rVV10 relaxation (52 atoms): 156 s on 8 vCPUs (AMD EPYC).", "r²SCAN+rVV10 forces at displaced structures, for vibrations, in the DFT code (52 atoms): 1,277 s on 8 vCPUs (Intel Xeon).", "r²SCAN+rVV10 single point, 2 runs (52 atoms): 489 to 744 s each on 8 vCPUs (AMD EPYC, Intel Xeon).", "rev-vdW-DF2 and RPBE single points (52 atoms): 114 s on 8 vCPUs (Intel Xeon).", "HSE06 single point (52 atoms): 640 s on 8 vCPUs (AMD EPYC).", "run in the DFT code that needed more memory: 1,373 s on 8 vCPUs (AMD EPYC).", "ωB97M-V single point (52 atoms): 2,142 s on 16 vCPUs (Intel Xeon)."]}